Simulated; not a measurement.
{"formula": "Sc6ZnP2", "space_group": "P-62m", "property": "orbital make-up of the electronic states", "method": {"name": "r²SCAN, with Löwdin's projections of the states", "program": "our DFT code", "known_error": "In our tests on 61 crystals, our DFT code and VASP agreed within 0.05 eV on a centre and 1 point on a share nine times in ten, but another choice of orbitals often changes a share by 10 to 60% of itself, and typically moves a centre by 0.1 eV, or by 0.3 for an early metal's d and 0.7 for a metal's p."}, "notes": ["Our DFT code projects the states on free atoms' orbitals, made orthogonal by Löwdin's method, and our own script averages over energy, so counts and shares are approximate.", "A shell's centre is the mean energy of the middle 80% of its filled states, over all its element's atoms, and its marks are the means around their 10% and 90% points. Its count includes its share of the bonds, so a formally empty shell has one too.", "In our tests against measurement (in arXiv:1505.05245 and arXiv:2007.11150), r²SCAN put the d states of Zn and Cd 1.6 to 3.2 eV too high.", "Energies are from the Fermi level, and states are counted down to −17 eV. A shell may have gaps between its marks, so its centre is a mean and needn't be a level. Weight in a distant band can pull a mark far out, and the centre too.", "Densities of states are of both spins, and are converged to about 5%, except beside narrow peaks and in dips. Those at the Fermi level are averaged over about 0.1 eV, so beside a steep edge they take in its tail.", "The rest of the states lies in shells that aren't named, such as most elements' outer s, or in no orbital, as between the atoms. Most metals' empty p shells aren't projected on, so their neighbours' counts and shares take in part of that weight.", "The d shell of Sc is wide enough to take in part of the neighbours' states, so its weight in the filled states and at the Fermi level can be too high.", "The remaining notes are on the crystal's structure and ground state.", "r²SCAN can give a metal moments that are too large, or that the real one lacks, and can choose the wrong order."], "values": {"filled_shells": {"Sc 3d": {"electrons_per_atom": 2.0, "centre_eV": -1.68, "lower_mark_eV": -5.0, "upper_mark_eV": -0.3}, "Zn 3d": {"electrons_per_atom": 9.9, "centre_eV": -7.27, "lower_mark_eV": -7.4, "upper_mark_eV": -7.2}, "P 3p": {"electrons_per_atom": 4.2, "centre_eV": -3.73, "lower_mark_eV": -4.9, "upper_mark_eV": -2.3}}, "states_at_the_fermi_level_per_eV_per_atom": 0.46, "mean_states_per_eV_per_atom_in_ranges_from_the_fermi_level": {"−1.5 to 0 eV": 0.68, "−0.3 to 0 eV": 0.52, "0 to 0.3 eV": 0.61, "0 to 1.5 eV": 0.89}, "shares_at_the_fermi_level_percent": {"Sc 3d": 85, "P 3p": 4, "Zn 3d": 1, "the rest": 11}, "states_at_the_fermi_level_per_eV_per_atom_of_its_element": {"Sc 3d": 0.58, "Zn 3d": 0.022, "P 3p": 0.072}}, "structure": {"cell": {"a": 7.203, "c": 3.935}, "sites": [["Sc", "3f", 0.4161, 0, 0], ["Sc", "3g", 0.7431, 0, 0.5], ["Zn", "1a", 0, 0, 0], ["P", "2d", "1/3", "2/3", 0.5]], "relaxed_in": "r²SCAN", "starting_structure": "a calculated one from the Alexandria database"}, "ground_state": {"method": "r²SCAN", "program": "our DFT code", "energy_above_hull_meV_per_atom": 70, "magnetic_order": "ferromagnetic"}, "notes_on_the_results": {"notes": ["Within 1.5 eV of the Fermi level the density of states, per eV and atom and averaged over about 0.1 eV, is highest (1.45) at +1.00 eV. It stays above half of that from +0.23 to +1.18 eV. Within 1.5 eV of the Fermi level it is lowest (0.41) at the lower end of that range."]}, "run_times": {"this_property": ["Our DFT code, r²SCAN single point with density of states (9 atoms, 324 k-points, 2,057-point k-mesh for the density of states, spin-polarised): 26 s on 16 vCPUs (AMD EPYC)."]}}